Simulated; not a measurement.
{"what": "The least recoil energy that knocks HfBr off a surface, as in sputtering and in the ion step of plasma atomic layer etching", "surface": "hydroxylated monoclinic HfO₂(001), with 7.6 bridging OH per nm², then modified (OH replaced by Br: 1 in the cell, or 0.9 per nm²)", "kick": "It's given to the group HfBr, led by its Hf, along the outward normal. All its atoms get the same velocity, whereas a real collision usually hits one. Of a recoil of the Hf alone, only 69% would be the motion of the group as a whole, so its threshold could be quite different.", "series": "Other records change the material, its ending, the modifier, its coverage, the kicked atoms or the angle.", "method": "Born–Oppenheimer molecular dynamics in plane-wave PAW DFT, with r²SCAN in VASP, a cutoff of 400 eV and no dipole correction. It has Γ alone, Gaussian smearing of 0.08 eV, whose free energy it follows, and the PAW files Br, H, Hf_pv and O.", "search": "The kicked atoms are given one common velocity, and the rest start still, at 0 K. Velocity Verlet moves them on VASP's forces, with no thermostat and a time step that keeps each move under about 0.1 Å. As bonds stretch, the electrons are solved again from spin-polarised starts, and a lower state is taken. A trial near the threshold then goes back to about where that state became the lower. The energy that it still gains is added to the outward motion of the kicked atoms and their ligands. A trial ends once the leading atom has turned back, or has come clear, with whatever it carries, by 2.5 Å more than the covalent radii's sum and at least 4 Å, or by 0.8 Å less once it's over the whole slab and pulled by under 0.2 eV/Å. One that does neither in 1.6 ps or 700 steps, or that nears the slab's next image, counts as not leaving. One that is clear counts as leaving if it has energy to spare. That is its kinetic energy along the normal, less the binding that remains and the numerical drift of the total energy, of which a hot molecule, or one with atoms that weren't kicked, is charged only its rise's share. The binding comes from the slab and the fragment calculated apart, each neutral and as it stands. Kicks are tried until one that takes it off and one that doesn't lie within 6%. That assumes that a stronger kick never does less, which can fail where the atom runs into others or can take them with it. Where that seemed likely, a weaker kick was tried too.", "limits": "This is one site and one direction, and counts only the first flight. What leaves is taken to be neutral, and the electrons stay in their lowest state that was found. Their total spin is free to change, which a real flight may be too quick for, and would then cost more. There are no vibrations, which would spread the threshold, and no spin–orbit coupling, which would lower it for a heavy open-shell atom. It isn't the ion energy at which sputtering begins, since an ion passes on only part of its energy, and that has to be turned outwards.", "check_against_measurements": "Three thresholds in r²SCAN were checked against electron-beam damage. A threshold's largest part is the energy to free an atom, which was checked by 24 elements' cohesive energies, without zero-point or spin–orbit terms. In r²SCAN those are a mean of 0.36 eV (6%) off, and the differences between elements 0.51 eV (25%), of which 94% have the right sign. The three thresholds meet the marks that were set beforehand, and those differences miss theirs, of 20%. Neither check has a surface of this sort, so it's unchecked.", "slab": "Hf₃₂BrH₁₅O₇₁, over 106 Å². The slab was cut from the bulk crystal, with 4 trilayers, of which the lowest is held. Water was split on it, at places that were sought with the learned potential PET-MAD and ranked in r²SCAN+rVV10. Its back has the same ending, which is held too. The modified layer is the lowest, in r²SCAN+rVV10 in our DFT code, of those that learned potentials proposed after 5,080 trial structures. A plasma leaves a layer that is less ordered, and often thicker. Its lattice is r²SCAN+rVV10's, from our DFT code. Its free atoms were relaxed in r²SCAN in VASP, to a largest force of 0.03 eV/Å.", "threshold_in_r²SCAN": {"eV": 16.6, "between_eV": [16.11, 17.0], "found": "as the middle of those two kicks, to within 2.7%", "the_Hf_leaves_just_above_it_as": "HfBr(OH)₃"}, "the_kicked_atoms": {"about": "In r²SCAN, before the kick. Bonds are judged by distance, up to 1.25 times the covalent radii's sum, but none is counted between a compound's cations, and only one for an H on a non-metal. Bader's charges scatter by about 0.1 e between like atoms.", "kicked_mass_Da": 258.4, "depth_of_the_Hf_under_the_highest_atom_Å": 2.44, "bonds_to_the_rest_Å": {"Hf–O": [2.02, 2.09, 2.12, 2.12, 2.16, 2.22]}, "bonds_within_the_group_Å": {"Hf–Br": [2.81]}, "in_the_way": "Going straight, a kicked Hf would pass 1.82 Å from O 110. They're 2.12 Å apart at rest, and their covalent radii sum to 2.41. That atom is carried off too.", "Bader_charges_e": {"the_kicked_Hf": 2.63, "the_whole_group": 1.92, "mean_of_the_atoms_that_hold_it": {"O": -1.32}}, "the_slab's_gap_on_these_k_points_eV": 4.52}, "frozen_removal_energy": {"about": "The energy to take the kicked atoms far away with every atom frozen, theirs and the slab's, as single points on the r²SCAN structure. The slab and the free atoms are each neutral, and each the lowest that a few starting spins led to. The other methods start from r²SCAN's electronic states, and only rVV10 has long-range dispersion. Nothing relaxes, so it's more than a desorption energy.", "eV": {"r²SCAN": 21.83, "r²SCAN+rVV10": 22.28, "PBEsol": 21.43, "RPBE": 18.82, "HSE06": 22.15}, "the_methods": "agree that it costs energy", "spread_eV": 3.46, "spread_%_of_r²SCAN's": 15.8, "moments_in_r²SCAN_μB": {"free HfBr": 1, "the slab that is left": 3.0}}, "trials_in_r²SCAN": [{"kick_eV": 16.11, "outcome": "the Hf turned back", "after_fs": 348, "steps_calculated": 244, "highest_rise_of_the_group's_centre_Å": 4.29, "drift_of_the_total_energy_%_of_the_kick": 4.5}, {"kick_eV": 17.0, "outcome": "HfBr(OH)₃ leaves", "after_fs": 326, "steps_calculated": 251, "highest_rise_of_the_group's_centre_Å": 5.42, "binding_that_remains_eV": 0.01, "spare_eV": 1.15, "drift_of_the_total_energy_%_of_the_kick": 4.1}, {"kick_eV": 17.27, "outcome": "HfBr(OH)₃ leaves", "after_fs": 364, "steps_calculated": 267, "highest_rise_of_the_group's_centre_Å": 6.08, "binding_that_remains_eV": 0.0, "spare_eV": 1.6, "drift_of_the_total_energy_%_of_the_kick": 4.5}, {"kick_eV": 18.52, "outcome": "HfBr(OH)₃ leaves", "after_fs": 284, "steps_calculated": 206, "highest_rise_of_the_group's_centre_Å": 6.09, "kinetic_energy_along_the_normal_eV": 4.14, "binding_that_remains_eV": 0.05, "spare_eV": 3.83, "drift_of_the_total_energy_%_of_the_kick": 4.1}, {"kick_eV": 30.86, "outcome": "HfBr(OH)₃ leaves", "after_fs": 148, "steps_calculated": 109, "highest_rise_of_the_group's_centre_Å": 5.47, "kinetic_energy_along_the_normal_eV": 18.46, "binding_that_remains_eV": 0.0, "spare_eV": 18.15}], "the_slowest_flight_that_left": {"about": "In r²SCAN, after the kick of 17.0 eV. The rise, the kinetic energy and the pull are along the normal, for the centre of mass of the kicked atoms with any ligands that hung on them, less any that have broken away. Their moment is that within the PAW spheres, which hold only part of it.", "columns": ["fs", "rise_Å", "kinetic_energy_eV", "the_cell's_potential_energy_eV", "pull_back_eV_per_Å", "moment_μB"], "rows": [[14.8, 0.52, 15.09, 1.57, 5.39, 0.0], [31.3, 1.04, 12.53, 3.11, 4.31, 0.0], [47.8, 1.53, 10.46, 4.33, 4.37, 0.0], [65.8, 2.0, 8.39, 5.95, 4.29, 0.0], [88.3, 2.52, 5.81, 7.69, 5.72, 0.0], [115.3, 3.01, 3.41, 8.76, 3.35, 0.0], [149.56, 3.51, 2.41, 10.54, 0.99, 0.0], [190.7, 4.01, 1.7, 11.27, 0.05, 0.0], [233.14, 4.51, 1.79, 11.0, 0.0], [281.46, 5.0, 1.37, 11.66, 0.89, 0.0]], "hardest_pull_eV_per_Å": 5.73, "at_a_rise_of_Å": 2.55, "as_HfBr(OH)₃_comes_clear": {"angle_from_the_normal_deg": 33, "kinetic_energy_of_its_sideways_motion_eV": 0.57, "kinetic_energy_of_its_rotation_and_vibration_eV": 1.92, "kinetic_energy_of_the_slab_eV": 2.85, "largest_move_of_an_atom_of_the_slab_Å": 2.06}}, "tests_of_the_method": {"The frozen removal energy in r²SCAN on a shifted 2×2 mesh": {"eV": 21.89, "difference_eV": 0.06, "difference_%": 0.3}}, "structure": {"about": "In Å, with atoms counted from 0.", "cell": [[10.179, 0.0, 0.0], [0.0, 10.368, 0.0], [0.0, 0.0, 26.3]], "symbols": ["H", "H", "H", "H", "O", "O", "O", "O", "H", "H", "H", "H", "O", "O", "O", "O", "O", "O", "O", "O", "Hf", "Hf", "Hf", "Hf", "Hf", "Hf", "Hf", "Hf", "O", "O", "O", "O", "O", "O", "O", "O", "O", "O", "O", "O", "O", "O", "O", "O", "Hf", "Hf", "Hf", "Hf", "Hf", "Hf", "Hf", "Hf", "O", "O", "O", "O", "O", "O", "O", "O", "O", "O", "O", "O", "O", "O", "O", "O", "Hf", "Hf", "Hf", "Hf", "Hf", "Hf", "Hf", "Hf", "O", "O", "O", "O", "O", "O", "O", "O", "O", "O", "O", "O", "O", "O", "O", "O", "Hf", "Hf", "Hf", "Hf", "Hf", "Hf", "Hf", "Hf", "O", "O", "O", "O", "O", "O", "O", "O", "H", "O", "O", "O", "H", "Br", "H", "H", "H", "H", "H"], "positions": [[8.379, 7.145, 2.0], [3.289, 7.146, 2.0], [3.292, 1.962, 2.0], [8.381, 1.962, 2.001], [8.919, 6.507, 2.472], [3.829, 6.508, 2.472], [8.92, 1.324, 2.473], [3.831, 1.323, 2.473], [0.564, 5.377, 2.64], [0.565, 0.193, 2.641], [5.654, 0.192, 2.641], [5.653, 5.374, 2.643], [9.429, 9.07, 2.774], [4.34, 9.07, 2.774], [9.429, 3.885, 2.775], [4.339, 3.886, 2.775], [1.187, 5.975, 3.099], [6.277, 0.791, 3.099], [1.188, 0.791, 3.1], [6.276, 5.973, 3.1], [2.993, 4.966, 3.691], [8.083, 4.966, 3.691], [2.994, 10.15, 3.691], [8.083, 10.15, 3.691], [10.158, 7.59, 3.924], [5.069, 7.59, 3.924], [10.158, 2.406, 3.924], [5.069, 2.406, 3.925], [1.733, 8.621, 4.218], [6.823, 8.621, 4.218], [6.823, 3.437, 4.218], [1.733, 3.438, 4.218], [3.592, 6.409, 5.028], [8.681, 6.409, 5.028], [3.591, 1.225, 5.029], [8.681, 1.225, 5.029], [4.025, 9.067, 5.315], [9.114, 3.884, 5.322], [4.027, 3.891, 5.309], [9.12, 9.075, 5.311], [0.822, 6.817, 5.813], [5.904, 6.831, 5.823], [5.906, 1.644, 5.824], [0.82, 1.64, 5.814], [7.55, 7.956, 6.185], [2.454, 7.959, 6.202], [7.545, 2.771, 6.202], [2.451, 2.781, 6.187], [4.705, 5.406, 6.646], [9.797, 5.402, 6.648], [4.713, 0.209, 6.643], [9.797, 0.229, 6.654], [6.401, 4.276, 6.926], [1.3, 9.446, 6.944], [6.394, 9.44, 6.931], [1.281, 4.237, 6.963], [8.236, 6.523, 7.576], [3.141, 6.517, 7.59], [8.228, 1.341, 7.6], [3.132, 1.332, 7.584], [3.626, 9.03, 7.9], [8.717, 9.048, 7.876], [8.702, 3.859, 7.93], [3.6, 3.847, 7.866], [0.408, 6.133, 8.466], [5.452, 0.888, 8.492], [5.462, 6.086, 8.509], [0.391, 0.947, 8.501], [2.077, 10.151, 8.828], [2.072, 4.982, 8.821], [7.132, 10.115, 8.822], [7.137, 4.951, 8.812], [9.404, 7.591, 9.212], [4.302, 7.575, 9.288], [9.358, 2.368, 9.295], [4.214, 2.345, 9.216], [0.905, 8.705, 9.597], [6.0, 8.641, 9.605], [5.923, 3.475, 9.525], [0.785, 3.615, 9.684], [2.787, 6.444, 10.185], [7.867, 6.446, 10.117], [2.713, 1.247, 10.184], [7.805, 1.202, 10.186], [8.315, 9.064, 10.456], [3.219, 9.134, 10.498], [8.194, 3.901, 10.573], [3.158, 3.928, 10.426], [10.221, 6.868, 11.108], [5.094, 6.844, 11.234], [10.099, 1.7, 11.174], [5.0, 1.648, 11.093], [6.826, 7.88, 11.521], [1.657, 8.06, 11.511], [6.576, 2.81, 11.403], [1.49, 2.952, 11.581], [8.932, 0.133, 11.772], [3.767, 0.248, 11.869], [3.919, 5.262, 11.772], [9.004, 5.444, 11.707], [5.604, 4.264, 12.219], [0.407, 9.498, 12.203], [5.576, 9.472, 12.145], [0.284, 4.286, 12.41], [7.763, 6.534, 12.719], [2.382, 6.399, 12.748], [2.101, 1.252, 12.711], [7.726, 1.641, 12.775], [5.93, 9.785, 12.997], [7.89, 9.188, 13.057], [2.927, 9.005, 12.951], [2.946, 3.793, 12.96], [2.814, 8.967, 13.906], [4.81, 1.18, 14.312], [1.427, 0.526, 12.715], [1.746, 5.739, 13.083], [3.43, 3.189, 13.55], [7.252, 1.432, 13.6], [8.384, 8.561, 13.599]], "held_atoms": [0, 1, 2, 3, 4, 5, 6, 7, 8, 9, 10, 11, 12, 13, 14, 15, 16, 17, 18, 19, 20, 21, 22, 23, 24, 25, 26, 27, 28, 29, 30, 31, 32, 33, 34, 35], "kicked_atoms": [97, 113], "direction_of_the_kick": [0, 0, 1], "moves_of_over_0.2_Å_by_the_end_of_the_trial_at_17.0_eV": {"O 52": [-0.18, -0.27, 0.34], "O 62": [-0.16, -0.06, 0.26], "O 66": [-0.13, -0.17, 0.24], "Hf 71": [-0.2, -0.34, 0.45], "Hf 74": [-0.13, -0.14, 0.12], "O 77": [0.1, -0.11, 0.22], "O 78": [-0.31, 0.09, 0.81], "O 79": [-0.21, 0.07, 0.13], "O 81": [-0.03, -0.22, -0.03], "O 82": [0.0, 0.18, 0.1], "O 83": [0.1, -0.36, 0.07], "O 84": [0.19, -0.37, 0.2], "O 86": [-0.1, -0.22, 0.3], "O 88": [0.12, -0.25, -0.26], "O 89": [0.01, -0.15, 0.23], "O 90": [0.06, -0.22, -0.02], "O 91": [0.31, -0.23, 1.34], "Hf 92": [0.12, -0.4, 0.06], "Hf 93": [-0.04, -0.1, -0.24], "Hf 94": [-0.16, 0.03, 0.89], "Hf 95": [0.01, -0.1, -0.18], "Hf 96": [0.05, -0.23, 0.13], "Hf 97": [0.96, 1.19, 5.38], "Hf 98": [0.1, -0.2, 0.24], "Hf 99": [0.29, -0.27, -0.07], "O 100": [-0.2, 0.03, 0.83], "O 101": [0.0, -0.34, 0.11], "O 102": [0.97, 2.69, 5.19], "O 103": [0.02, -0.32, 0.13], "O 104": [0.23, -0.33, -0.03], "O 106": [1.85, 1.93, 4.21], "O 107": [0.36, -0.02, 0.2], "H 108": [1.06, 3.21, 4.18], "O 109": [-0.67, 0.08, -0.28], "O 110": [1.6, 2.11, 2.53], "O 111": [-0.08, -0.45, -0.06], "H 112": [1.16, 1.42, 1.25], "Br 113": [-1.0, 0.08, 5.51], "H 114": [2.72, 3.49, 4.7], "H 116": [0.19, -0.49, -0.65], "H 117": [0.43, -0.31, 0.11], "H 118": [-1.69, 1.16, -0.15]}}, "run_times": ["r²SCAN relaxation in VASP (119 atoms): 597 s on 32 vCPUs (AMD EPYC).", "single point in VASP (r²SCAN), 8 runs (111 to 119 atoms): 101 to 1,574 s each on 32 vCPUs (AMD EPYC, Intel Xeon).", "single points of a free atom or molecule in VASP, in several spin states (r²SCAN), 5 runs (2 to 8 atoms): 144 to 792 s each on 16 vCPUs (AMD EPYC, Intel Xeon).", "a leg of a r²SCAN trajectory in VASP, 14 runs (119 atoms): 414 to 4,913 s each on 32 vCPUs (AMD EPYC, Intel Xeon).", "single points in VASP (r²SCAN, r²SCAN+rVV10, PBEsol, RPBE), 2 runs (117 to 119 atoms): 210 to 676 s each on 32 vCPUs (AMD EPYC).", "single points of a free atom or molecule in VASP, in several spin states (r²SCAN, r²SCAN+rVV10, PBEsol, RPBE) (2 atoms): 308 s on 16 vCPUs (AMD EPYC).", "r²SCAN single point in VASP, with Bader's charges by critic2 (119 atoms): 154 s on 32 vCPUs (AMD EPYC).", "single points in VASP (r²SCAN, HSE06), 2 runs (117 to 119 atoms): 770 to 6,278 s each on 32 vCPUs (AMD EPYC, Intel Xeon).", "single points of a free atom or molecule in VASP, in several spin states (r²SCAN, HSE06) (2 atoms): 291 s on 16 vCPUs (AMD EPYC)."]}